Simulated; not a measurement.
{"formula": "AgSe2O5", "space_group": "C2/c", "property": "relaxed structure and formation energy", "method": {"name": "r²SCAN+rVV10", "program": "dft", "known_error": "On crystals of molecules or chains in our tests, it missed measured formation enthalpies by 0.07 eV per atom and volumes by 3% on average. Its competing phases and elements may have used any of our builds. Put on one zero, their energies agreed within 0.13 meV per atom in nine of ten, but about one magnetic run in fifty ended in another state."}, "notes": ["The hull is built from a list of measured and predicted phases of these elements, in the same method. Most of those were relaxed by a learned potential and then loosely by DFT, which in a few left the potential's cell as it was.", "In our tests the cohesive energies of 22 transition metals missed by 0.4 eV per atom on average, and a compound carries its elements' errors in proportion.", "A label such as O1 counts that element's sites, in the structure's order.", "The formation energy is relative to fcc Ag, trigonal Se and O₂ molecules.", "Our list of phases has no other structure of this formula, so none was compared.", "Its gap is called direct or indirect in the zone of the magnetic cell, which is twice as large as the crystal's primitive cell and folds its bands.", "Without a U, the gap in r²SCAN+rVV10 of a compound with moments on an open d shell can be several times too narrow.", "r²SCAN+rVV10 can choose the wrong magnetic order, or give one to a crystal that really has none."], "values": {"formation_energy_eV_per_atom": -0.664, "energy_above_hull_meV_per_atom": 6, "cohesive_energy_eV_per_atom": 3.52, "band_gap_eV": 0.45, "gap_is_direct": true, "least_direct_gap_eV": 0.45, "density_g_per_cm3": 4.82, "volume_Å3_per_atom": 14.89, "magnetic_order": "antiferromagnetic", "kind_of_order_is_decided_in_this_method": true, "net_moment_μB_per_formula_unit": 0.0, "dimensions_of_bonding": 1, "is_polar": false, "nearest_neighbours_Å": {"Se–O": 1.67, "Ag–O": 2.12}, "neighbours": {"Ag": "6 O (2 at 2.12, 2 at 2.13 and 2 at 2.99 Å) [AgO₄ square]", "Se": "3 O (1 at 1.67, 1 at 1.68 and 1 at 1.83 Å) [SeO₃ trigonal pyramid]", "O1": "2 Se at 1.83 Å (128° apart) and 2 Ag at 2.99 Å", "O2": "1 Se at 1.67 Å and 1 Ag at 2.13 Å (Se–O–Ag 128°)", "O3": "1 Se at 1.68 Å and 1 Ag at 2.12 Å (Se–O–Ag 130°)"}, "shortest_distances_of_other_pairs_Å": {"Ag–Ag": 3.71}, "lowest_mixture_of_other_formulas": [{"formula": "SeO2", "space_group": "P4_2/mbc", "share_of_atoms": 0.562, "formation_energy_eV_per_atom": -0.753, "structure_is_from": "the Materials Project"}, {"formula": "Ag2SeO4", "space_group": "Fddd", "share_of_atoms": 0.438, "formation_energy_eV_per_atom": -0.563, "structure_is_from": "the Materials Project"}], "energy_above_that_mixture_meV_per_atom": 6}, "structure": {"cell": {"a": 12.396, "b": 5.534, "c": 7.42, "beta": 110.56}, "sites": [["Ag", "4a", 0, 0, 0], ["Se", "8f", 0.1418, 0.4314, 0.3307], ["O", "4e", 0, 0.5765, 0.25], ["O", "8f", 0.1333, 0.2492, 0.1468], ["O", "8f", 0.1325, 0.2451, 0.5038]], "relaxed_in": "r²SCAN+rVV10", "before_relaxation": {"source": "a guess, made by putting other elements into another crystal's structure, and relaxing or resizing it with learned potentials", "space_group": "C2/c", "cell": {"a": 12.811, "b": 5.238, "c": 8.043, "beta": 111.76}, "sites": [["Ag", "4a", 0, 0, 0], ["Se", "8f", 0.1401, 0.4323, 0.3329], ["O", "4e", 0, 0.5838, 0.25], ["O", "8f", 0.1334, 0.2363, 0.1659], ["O", "8f", 0.1328, 0.2397, 0.4951]]}}, "notes_on_the_results": {"notes": ["DFT reaches this structure both by itself and after a learned potential has taken the relaxation's first steps. No distortion of lower symmetry was looked for, except any that an order of spins or orbitals brings, so the crystal may be unstable against one.", "Through its 6 O, Ag shares corners with 2 Ag (Ag–O–Ag 77°) and 8 Se. Through its 3 O, Se shares corners with 4 Ag and 1 Se (Se–O–Se 128°).", "The strongest bonds, judged by their lengths, form chains, and the shortest contact between those is Se–O at 2.81 Å."]}, "run_times": {"relaxation_and_ground_state": ["The learned potential PET-MAD, first guess at the structure, which DFT may not use (16 atoms): 15 s on 4 vCPUs (AMD EPYC).", "r²SCAN+rVV10 single point, 4 runs (16 atoms): from 11 s (96 k-points, light settings) to 27 s (36 k-points, spin-polarised) on 4 vCPUs (AMD EPYC), summing to 78 s.", "r²SCAN+rVV10 single point, 17 runs: from 7 s (16 atoms, 100 k-points, light settings) to 32 s (64 atoms, 25 k-points, spin-polarised, light settings) on 16 vCPUs, summing to 4.6 min.", "r²SCAN+rVV10 relaxation, 9 runs: from 10 s (16 atoms, 36 k-points, 7 steps) to 99 s (32 atoms, 48 k-points, spin-polarised, 11 steps) on 16 vCPUs (AMD EPYC), summing to 4.8 min.", "r²SCAN+rVV10 single point, 2 runs (32 atoms, 50 k-points, spin-polarised, light settings): 52 to 56 s each on 16 vCPUs (AMD EPYC).", "r²SCAN+rVV10 single point with band energies, 2 runs (32 atoms, 105 k-points, spin-polarised): 47 s (bands at 26 k-points) and 68 s (bands at 101 k-points) on 16 vCPUs (AMD EPYC).", "Together these used 3.6 vCPU-hours."]}}